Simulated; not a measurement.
{"formula": "BaWO4", "space_group": "I4_1/a", "property": "the electronic and static permittivities, Born charges and optical vibrations at Γ", "method": {"name": "the dielectric response, starting from the crystal as relaxed in HSE06+D3", "program": "our DFT code", "run_in": "HSE06+D3", "as_run": ["Our DFT code calculated the response to a field and the vibrations at Γ by perturbation theory in HSE06+D3, for the relaxed crystal. The force constants come from a coarser k-mesh than usual, and are corrected by the change that r²SCAN shows between the two."], "by_quantity": ["birefringence: HSE06+D3, of the electrons alone, at long wavelengths; in size", "refractive index: HSE06+D3, of the electrons alone, at long wavelengths"], "in_general": "Perturbation theory gives the electronic permittivity and, except in most magnets, the Born charges. Where it can't take the ground state's functional, another stands in. Harmonic vibrations give the ions' part. Against measurements, r²SCAN's electronic permittivity was typically 5% off (HSE06's 2%), at worst 31% high or 66% low, and the top frequency 3%. Across 120 crystals, r²SCAN's static permittivity was typically 4% off below 20, and 21% above. Our DFT code gives the electrons' response and force constants. A repeat uses VASP. Our own scripts take slopes where runs give only forces or Berry phases, impose symmetry and sum rules, find the modes, and apply Gonze and Lee's formulas."}, "notes": ["Our DFT code calculated the response to a field and the vibrations at Γ by perturbation theory in HSE06+D3, for the relaxed crystal. The force constants come from a coarser k-mesh than usual, and are corrected by the change that r²SCAN shows between the two."], "structure": {"origin_choice": 2, "cell": {"a": 5.599, "c": 12.533}, "sites": [["Ba", "4a", 0, 0.25, 0.125], ["W", "4b", 0, 0.25, 0.625], ["O", "16f", 0.1268, 0.0197, 0.704]], "relaxed_in": "HSE06+D3", "starting_structure": "a calculated one from the Materials Project"}, "values": {"electronic_permittivity": 3.2, "static_permittivity": 8.6, "refractive_index": 1.788, "birefringence": 0.001, "lowest_optical_vibration_at_Γ_in_cm⁻¹": 64, "highest_vibration_at_Γ_without_the_longitudinal_shift_in_cm⁻¹": 967, "highest_vibration_at_Γ_with_the_longitudinal_shift_in_cm⁻¹": 967}, "notes_on_the_results": {"notes": ["Electronic permittivity ε∞, with the ions held: 3.20 in the plane of a and b and 3.19 along c, with a mean of 3.20. Well below the gap and above the vibrations, the mean gives a refractive index of 1.788, and the birefringence is 0.001, with the lower index for a field along c.", "Born charges in e, as means over directions: Ba +3.00, W +4.24, O −1.81 (principal values −3.31, −1.19 and −0.93).", "Static permittivity, with the ions free and the cell held: 9.11 in the plane of a and b and 7.52 along c, with a mean of 8.58. Of the 5.38 that the ions add to the mean, 2.55 comes from the vibration at 107 cm⁻¹ (kinetic energy 51% O, 39% Ba and 11% W), 0.82 from that at 119 cm⁻¹ (63% Ba and 31% W) and 0.51 from that at 829 cm⁻¹ (88% O and 12% W). The polar vibrations' mean frequency, weighted by what each adds and taken over inverse squares, is 130 cm⁻¹.", "Optical vibrations at Γ, without the longitudinal shift, run from 64 to 967 cm⁻¹, and number 33. The lowest one's kinetic energy is 73% W, 15% O and 13% Ba, and the highest one's 100% O. With the field that a long polar wave brings, the polar vibrations reach 926 cm⁻¹ at most, so the highest frequency is still the 967 of one that isn't polar."]}, "run_times": {"this_calculation": ["Our DFT code, HSE06+D3 DFPT Γ-point phonons with their ground state (12 atoms, 3×3×3 k-mesh): 28 min on 16 vCPUs (Intel Xeon).", "Our DFT code, r²SCAN DFPT Γ-point phonons with their ground state, 2 runs (12 atoms): 59 s (3×3×3 k-mesh) and 75 s (4×4×4 k-mesh) on 16 vCPUs (AMD EPYC).", "Our DFT code, HSE06 single point (12 atoms, 16 k-points): 11 s on 16 vCPUs (AMD EPYC).", "Our DFT code, HSE06 DFPT permittivity and Born charges with their ground state (12 atoms, 16 k-points): 5.9 min on 16 vCPUs (Intel Xeon).", "Together these used 9.6 vCPU-hours."]}}